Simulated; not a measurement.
{"defect": "interstitial O", "place": "8.9 Å into the Si₀.₂₅Ge₀.₇₅ from interface 1, relaxed Si₀.₂₅Ge₀.₇₅(001) under SiO₂", "stack": "SiO₂ on relaxed Si₀.₂₅Ge₀.₇₅(001)", "series": ["interstitial O in a stack of SiO₂ on relaxed Si₀.₂₅Ge₀.₇₅(001), by its depth at interface 1, relaxed Si₀.₂₅Ge₀.₇₅(001) under SiO₂"], "model": "The clean cell has 212 atoms and is 11.2 × 11.2 Å in the plane. It repeats 18 Å of Si₀.₂₅Ge₀.₇₅ and 12 Å of amorphous SiO₂, with no vacuum. In the plane the Si₀.₂₅Ge₀.₇₅ has r²SCAN's lattice constant (a = 5.611 Å). The alloy is ordered, but its atoms that bond to the film's anions are all Si, and those that bear H are Ge. Its band edges are those of a 16-atom cell of another order, which in r²SCAN lay within 0.06 eV (about 10% of the gap) of the mean of six random 64-atom ones. The film is one small, fully bonded network of about 2.2 g/cm³, which stands in for the glass. The channel's atoms with one, two and three bonds to O number 5, 2 and 1 at interface 1, and 4, 3 and 2 at interface 2. The cell has the bonds of a model of SiO₂ on relaxed Si₀.₅Ge₀.₅(001). That is one of 48 networks that were annealed by switching bonds under a model of springs, with four H atoms on chosen sorts of site. The learned potential PET-MAD relaxed the lowest, and r²SCAN chose among eight for a low energy, a clean gap, a small field in the channel and a usual density. The cell was aged until 47 anneals and pushes with PET-MAD proposed nothing that r²SCAN put 0.01 eV lower. r²SCAN then relaxed its atoms and its period. A real interface has many local structures, and this is only one. The alloy's order has two planes of pure Ge and two of half Ge in turn, which a trend with depth will follow.", "method": "Plane-wave PAW DFT in our DFT code, with waves that fade out about a cutoff of 510 eV and end at 561, the one k-point (¼, ¼, ¼) and 0.01 eV of Gaussian smearing. The meta-GGA r²SCAN and the screened hybrid HSE06 each relaxed all the atoms, at a fixed lattice. The learned potential PET-MAD, which knows no charge, relaxed 68 starts near this site and proposed 30 forms. Rough neutral single points, and then the relaxed states' orbitals, suggested which charges could be stable with the Fermi level between about -0.3 and 1.1 eV on HSE06's scale below. No charge past ±4 was tried, nor past ±2 in a cell that differs from the clean one only by an O atom or an added H. r²SCAN relaxed the likeliest forms, and some that were built by rule, with the charge +1, 0, −1 or −2. In each charge that it held, it also relaxed any new form among the lowest two that another learned potential found from those forms and 32 or more distortions. That search had two rounds, whose starts and forms are counted together, repeats included. The second had more and other distortions, and handed up to twice as many forms to r²SCAN. HSE06 relaxed the lowest of them and further starts, with the charge +1, 0, −1 or −2. Each charge's lowest state was then solved again, in every functional, with a free spin and a search for lower electronic states. A charge counts only if it stays at the defect. Its periodic images are removed by this study's own solution of Komsa and Pasquarello's model, with a Gaussian charge and a fitted dipole between layers of calculated permittivity, lined up at the far atoms. As a check, HSE06 relaxed each state again in a cell of twice the area, without that search. A layer's band edges are calculated apart, in the same functional on a k-mesh, and lined up by the potential at its inner atoms. They are the bulk material's, and lack a thin layer's confinement, though a monolayer's are those of the lone sheet. A crystal's have r²SCAN's shift from spin–orbit coupling, which nothing else has, and a glass's lie in the tails of its bands. No energy has vibrations or temperature.", "known_errors": "Against 10 measured levels of dangling bonds at Si and SiC under SiO₂, HSE06 was 0.58 eV off on average (28% of the gap). That failed our check, as it did no better between like cases than predicting no change. On Si its +1/0 levels were on average 0.31 eV too low (28%), and its 0/−1 levels 0.13 eV too high (12%). On SiC those of a C adatom over a second-layer C, which may not be the measured centre, were 2.01 eV too high (62%). Against 46 measured levels of main-group defects in bulk crystals, placed in the middle of such stacks' channels, HSE06 gave a value for 43, and was 0.13 eV off on average (7% of the gap). That missed our marks, but beat predicting no change between like cases. Against 24 measured levels of transition metals placed likewise, HSE06 was 0.18 eV off on average (13% of the gap). That passed our check. Against 9 measured levels in insulators, which are less surely assigned, HSE06 gave a value for 7, and was 0.54 eV off on average (8% of the insulator's calculated gap), mostly too low. That missed our marks, but beat predicting no change between like cases. Against 36 measured valence offsets at insulators, HSE06 was 0.73 eV off on average (36% of their size), mostly too low. That missed our marks, but beat predicting no change between like cases. HSE06's isotropic hyperfine couplings were a median of 22% from 9 measured ones. That missed our marks, but beat predicting no change between like cases. This stack's HSE06 barrier for electrons from Si₀.₂₅Ge₀.₇₅ into amorphous SiO₂, as a mean over its interfaces, is 0.81 eV (26%) under one laboratory's measurement. A 4×4 k-mesh moved r²SCAN's formation energies of seven defects by up to 0.03 eV (about 1%) in a stack on Si that is 12 Å wide, and a Si vacancy's by 0.18 eV (about 5%) in one of 11 Å. The search for forms had one round unless the method says two, and it can miss a lower one, above all in a glass. After one round, a harder search put some charge over 0.1 eV lower in r²SCAN in 18 of 70 random defects, by 0.55 eV on average (19% of those formation energies) and up to 1.3. After two, a third round did so in 8 of 50 others, by 0.47 eV on average (23% of those formation energies) and up to 1.0. A state with fewer than two unpaired electrons had our DFT code's light search for lower electronic states, and its standard one lowered none of 180 such states. In 139 defects, VASP's r²SCAN levels on the same structures differed by 0.02 eV on average (0.8% of the first layer's HSE06 gap).", "notes": ["A cell of twice the area moves HSE06's energy of charge 0 by +0.16 eV, so the values aren't converged to better than that.", "None of the other charges that were tried gave HSE06 a deep level in that range. This cell can't show a shallow level."], "conventions": "Edges, levels and orbitals count from each functional's own valence edge of Si₀.₂₅Ge₀.₇₅, where that layer comes nearest to the defect. A formation energy has the Fermi level there, and exchanges atoms with O₂ molecules. Atoms keep their numbers in the clean stack. The near atoms' places count from the defect's centre, with z across the layers. Each is at its periodic image nearest that, so a bond may cross the cell's edge. An IAO charge is an atom's charge in our DFT code's intrinsic atomic orbitals.", "band_edges_eV": {"HSE06": {"Si₀.₂₅Ge₀.₇₅": {"valence": 0.0, "conduction": 0.83}, "amorphous SiO₂": {"valence": -4.37, "conduction": 3.1}}, "HISS": {"Si₀.₂₅Ge₀.₇₅": {"valence": 0.0, "conduction": 1.11}, "amorphous SiO₂": {"valence": -4.93, "conduction": 3.61}}, "TASK": {"Si₀.₂₅Ge₀.₇₅": {"valence": 0.0, "conduction": 0.82}, "amorphous SiO₂": {"valence": -4.12, "conduction": 4.38}}, "r²SCAN": {"Si₀.₂₅Ge₀.₇₅": {"valence": 0.0, "conduction": 0.48}, "amorphous SiO₂": {"valence": -3.74, "conduction": 2.62}}, "G₀W₀ from HSE06, in the bulk crystal, on HSE06's scale, with no like correction to the defect's levels": {"known_error": "G₀W₀'s edges aren't shown to be better than the hybrids'. It has no vertex terms or vibrations, its gap of Si is 1.41 eV, or 26% over the 1.12 measured at room temperature, and a start from r²SCAN made seven crystals' gaps 6 to 15% narrower.", "Si₀.₂₅Ge₀.₇₅": {"valence": -0.53, "conduction": 0.48}}}, "lowest held charges as the Fermi level rises through the gap of Si₀.₂₅Ge₀.₇₅": {"HSE06": ["0"], "HISS": ["0"], "TASK": ["0"], "r²SCAN": ["0"]}, "charge_states": [{"charge": "0", "formation_energy_eV": {"HSE06": -2.19, "HISS": -2.4, "r²SCAN": -2.38}, "in_HSE06": {"net_spin_moment_mu_B": 0, "atoms": [{"atom": "O213", "bonds_angstrom": {"Si64": 1.601, "Ge56": 1.767}, "bond_angles_degrees": [159.0], "iao_charge": -0.88}, {"atom": "Ge56", "bonds_angstrom": {"O213": 1.767, "Ge59": 2.412, "Ge48": 2.413, "Ge43": 2.427}, "bond_angles_degrees": [92.6, 102.2, 107.0, 114.7, 117.0, 118.4], "iao_charge": 0.45, "iao_charge_in_the_clean_stack": -0.02}, {"atom": "Si64", "bonds_angstrom": {"O213": 1.601, "Si72": 2.341, "Ge55": 2.357, "Ge71": 2.398}, "bond_angles_degrees": [95.8, 102.9, 112.4, 113.2, 114.6, 115.7], "iao_charge": 0.62, "iao_charge_in_the_clean_stack": 0.06}], "new_bonds_angstrom": {"Ge56–O213": 1.77, "Si64–O213": 1.6}, "broken_bonds_angstrom": {"Ge56–Si64": 3.31}, "largest_move_of_a_host_atom_angstrom": {"within 5 Å": 0.54, "beyond": 0.17}, "included_correction_for_periodic_images_eV": 0.0, "near_atoms_angstrom": {"O213": [0.0, 0.0, 0.0], "Si64": [-0.93, 0.69, 1.1], "Ge56": [0.98, -1.24, -0.8], "Ge55": [-2.24, 1.92, -0.42], "Ge43": [2.24, 0.41, -2.06], "Si72": [0.59, 1.93, 2.38], "Ge48": [-0.69, -2.5, -2.0], "Ge71": [-2.2, -0.92, 2.35], "Ge59": [2.11, -2.47, 0.94], "Ge46": [-0.7, 3.16, -1.86], "Si40": [0.71, 1.79, -3.3], "Ge57": [2.05, 3.23, 0.95], "Ge51": [3.49, 1.81, -0.48], "Ge47": [-3.51, 0.45, -1.91], "Ge39": [-2.08, -0.98, -3.32], "Ge75": [1.98, 0.43, 3.62], "Ge67": [3.48, -0.95, 2.28]}}, "change of HSE06's formation energy in a cell of twice the area, eV": 0.16, "higher_forms_without_the_electronic_search": {"r²SCAN": [{"eV_higher": 0.15, "net_spin_moment_mu_B": 0, "new_bonds_angstrom": {"Ge55–O213": 1.78, "Si64–O213": 1.61}, "broken_bonds_angstrom": {"Ge55–Si64": 3.24}}, {"net_spin_moment_mu_B": 0, "new_bonds_angstrom": {"Si64–O213": 1.61, "Ge71–O213": 1.78}, "broken_bonds_angstrom": {"Si64–Ge71": 3.27}}, {"eV_higher": 0.93, "net_spin_moment_mu_B": 0, "new_bonds_angstrom": {"Ge53–O213": 1.77, "Ge63–O213": 1.77}, "broken_bonds_angstrom": {"Ge53–Ge63": 3.34}}, {"eV_higher": 1.0, "net_spin_moment_mu_B": 0, "new_bonds_angstrom": {"Ge52–O213": 1.77, "Ge63–O213": 1.76}, "broken_bonds_angstrom": {"Ge52–Ge63": 3.3}}, {"eV_higher": 2.58, "net_spin_moment_mu_B": 0, "new_bonds_angstrom": {"Si68–O213": 1.67, "Ge71–O213": 1.91}, "broken_bonds_angstrom": {"Si68–Ge74": 2.82}}]}}], "to_add_to_HSE06's_formation_energies_eV": {"with O from amorphous SiO₂ that is in equilibrium with the element Si": 4.29}, "HSE06's levels beyond that range, without the electronic search, eV": {"0/−1": 2.87, "0/−2": 1.63}, "charges_tried_and_not_held": {"HSE06": {"+1": "a hole lay in the stack's own filled states, wholly or in part"}, "r²SCAN": {"+1": "a hole lay in the stack's own filled states, wholly or in part"}}, "agreement_of_the_functionals": {"formation_energies_of_one_sign": "1 of 1"}, "run_times": ["r²SCAN relaxation in our DFT code, 2 runs (212 to 213 atoms): 55 to 290 s each on 16 vCPUs (AMD EPYC, AMD EPYC 9755).", "search of the defect's forms with the learned potential PET-MAD, 2 runs (213 atoms): 244 to 387 s each on 16 vCPUs (AMD EPYC).", "r²SCAN single point with a search for lower states in our DFT code (212 atoms): 140 s on 16 vCPUs (AMD EPYC).", "r²SCAN rough single points on the proposed forms in our DFT code, 4 runs (213 atoms): 105 to 153 s each on 16 vCPUs (AMD EPYC 9755, Intel Xeon 6975P-C).", "r²SCAN relaxation in our DFT code, 22 runs (212 to 213 atoms): 11 to 89 s each on one H100.", "relaxations with a learned potential, and not DFT, 6 runs (213 atoms): 5 to 9 s each on one shared H100.", "r²SCAN single point with a search for lower states in our DFT code, 3 runs (213 atoms): 12 to 18 s each on one H100.", "HSE06 relaxation in our DFT code (212 atoms): 328 s on 16 vCPUs (AMD EPYC).", "HSE06 single point with a search for lower states in our DFT code (212 atoms): 38 s on one H200.", "HSE06 relaxation in our DFT code, 5 runs (213 to 425 atoms): 15 to 48 s each on one H100.", "HSE06 single point with a search for lower states in our DFT code (213 atoms): 49 s on one H100.", "HISS single point with a search for lower states in our DFT code, 2 runs (212 to 213 atoms): 56 to 64 s each on one H100.", "TASK single point with a search for lower states in our DFT code (213 atoms): 12 s on one H100.", "TASK single point with a search for lower states in our DFT code (212 atoms): 139 s on 16 vCPUs (AMD EPYC).", "HSE06 relaxation in our DFT code (424 atoms): 44 s on one H200."]}